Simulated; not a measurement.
{"formula": "Zr2Cr4Al3C3", "space_group": "C2/c", "property": "electric field gradients and quadrupole couplings", "method": {"name": "r²SCAN", "program": "dft", "known_error": "In our tests on 74 crystals, none a known magnet or with a U, 83 quadrupole couplings lay typically 10% from the measured ones, but small ones can be far off, and in four salts with nearly degenerate d orbitals Fe's Mössbauer splittings were mostly 1.6 to 3 times too large."}, "notes": ["The gradients are for atoms at rest. Vzz is the tensor's principal value of largest size. A coupling is the size of eQVzz/h, for the isotope's tabulated quadrupole moment Q (Stone, IAEA, INDC(NDS)-0833, 2021). A site's number counts its element's sites in the structure's order.", "The gradients are those of the magnetic state, whose order, uneven filling of the orbitals or slight distortion can give a site a gradient or an asymmetry that the structure's symmetry forbids. Where it makes a site's atoms differ, the largest is given. An NQR line leaves out the hyperfine field of that order, which would split it.", "The remaining notes are on the crystal's structure and ground state.", "r²SCAN puts the magnetic metals Cr, Fe and Co too low in energy beside many of their compounds, so one that has been made can seem unstable, most of all where that element is among its competing phases.", "r²SCAN can give a metal moments that are too large, or that the real one lacks, and can choose the wrong order."], "caution": "Some of these results are doubtful; see the notes after them.", "structure": {"cell": {"a": 9.053, "b": 5.232, "c": 13.275, "beta": 103.29}, "sites": [["Zr", "8f", 0.0425, 0.081, 0.887], ["Cr", "8f", 0.1084, 0.4097, 0.0756], ["Cr", "8f", 0.2283, 0.4194, 0.4243], ["Al", "4e", 0, 0.4257, 0.25], ["Al", "8f", 0.2449, 0.1601, 0.2501], ["C", "4c", 0.25, 0.25, 0], ["C", "8f", 0.0863, 0.2588, 0.4998]], "relaxed_in": "r²SCAN", "starting_structure": "a calculated one from the Open Quantum Materials Database"}, "values": {"sites": {"Zr": {"Vzz_1e21_V_per_m2": -1.75, "asymmetry": 0.46, "isotope": "91Zr", "quadrupole_coupling_size_MHz": 7.45, "highest_NQR_line_MHz": 2.15}, "Cr1": {"Vzz_1e21_V_per_m2": -1.65, "asymmetry": 0.34, "isotope": "53Cr", "quadrupole_coupling_size_MHz": 5.97, "highest_NQR_line_MHz": 3.04}, "Cr2": {"Vzz_1e21_V_per_m2": -1.86, "asymmetry": 0.38, "isotope": "53Cr", "quadrupole_coupling_size_MHz": 6.76, "highest_NQR_line_MHz": 3.46}, "Al1": {"Vzz_1e21_V_per_m2": -1.93, "asymmetry": 0.29, "Vzz_axis": "at 89° to its shortest bond (to Al)", "isotope": "27Al", "quadrupole_coupling_size_MHz": 6.86, "highest_NQR_line_MHz": 2.02}, "Al2": {"Vzz_1e21_V_per_m2": -2.04, "asymmetry": 0.36, "Vzz_axis": "at 89° to its shortest bond (to Al)", "isotope": "27Al", "quadrupole_coupling_size_MHz": 7.24, "highest_NQR_line_MHz": 2.12}, "C1": {"Vzz_1e21_V_per_m2": 0.52, "asymmetry": 0.06}, "C2": {"Vzz_1e21_V_per_m2": 0.57, "asymmetry": 0.38}}}, "ground_state": {"method": "r²SCAN", "program": "dft", "energy_above_hull_meV_per_atom": 14, "magnetic_order": "antiferromagnetic"}, "notes_on_the_results": {"notes": ["By Löwdin's projections, Al1's p orbital along the axis of Vzz holds 0.96 electrons, and the two across it 0.76 each on average; Al2's p orbital along the axis of Vzz holds 0.97 electrons, and the two across it 0.77 each on average. These counts move charge from anions to cations, so they compare only between sites with like neighbours, and to about 0.03 electron. In our tests such counts followed large changes of a gradient, but not always those of about 10%.", "At Zr, Cr1, Cr2, C1 and C2, a coarser mesh of k-points may change the gradient by up to a quarter, or by 0.04 × 10²¹ V/m² where it is small."]}, "run_times": {"this_property": ["r²SCAN single point with electric field gradients, 2 runs (24 atoms, spin-polarised): 4.1 min (297 k-points) and 5.7 min (676 k-points) on 16 vCPUs (AMD EPYC).", "r²SCAN single point (24 atoms, 297 k-points, spin-polarised): 3.8 min on 16 vCPUs (AMD EPYC).", "Together these used 3.6 vCPU-hours."]}}